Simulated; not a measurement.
{"formula": "AgIn2AsTe2", "space_group": "I-4m2", "property": "piezoelectric response", "method": {"name": "r²SCAN+rVV10, from the Berry phases and stresses of strained cells, the Born charges and the vibrations at Γ, at 0 K, with the response to a field in r²SCAN", "program": "dft", "known_error": "In our tests of r²SCAN on three crystals like wurtzite, d₃₃ was 2 to 20% from the measured one, and a soft crystal's coefficients, or those whose electrons' and atoms' parts largely cancel, can be much further off."}, "notes": ["The coefficients are the independent ones of one domain, in Voigt's notation, with x along a and y in the plane of a and b. e is for a held strain, and d for a free crystal.", "The values leave out spin–orbit coupling.", "The remaining notes are on the crystal's structure and ground state.", "r²SCAN+rVV10 puts Cu's and Ag's filled d levels too high, so such a compound's gap is typically 0.6 to 1.1 eV too narrow, and can close.", "With spin–orbit coupling a gap in r²SCAN+rVV10 is usually too narrow, so it needn't be nearer the real one than the gap without."], "caution": "Some of these results are doubtful; see the notes after them.", "structure": {"cell": {"a": 4.424, "c": 19.355}, "sites": [["Ag", "2a", 0, 0, 0], ["In", "4e", 0, 0, 0.326], ["As", "2c", 0, 0.5, 0.25], ["Te", "4f", 0, 0.5, 0.585]], "relaxed_in": "r²SCAN+rVV10", "starting_structure": "a calculated one, made by putting other elements into a structure from the Materials Project or the Crystallography Open Database and relaxing it with the learned potential PET-OMat"}, "values": {"largest_longitudinal_e_C_per_m2": null, "largest_longitudinal_d_pC_per_N": null, "largest_shear_d_pC_per_N": null, "size_of_hydrostatic_d_pC_per_N": null, "largest_longitudinal_g_mV_m_per_N": null, "largest_thickness_coupling_k2_percent": null, "largest_shear_thickness_coupling_k2_percent": null, "largest_clamped_film_e31f_C_per_m2": null, "largest_harvesting_figure_GPa": null, "e_C_per_m2": null, "d_pC_per_N": null}, "ground_state": {"method": "r²SCAN+rVV10", "program": "dft", "energy_above_hull_meV_per_atom": 12, "magnetic_order": "none"}, "notes_on_the_results": {"notes": ["The numbers that follow are only as calculated, and are too unsure to count as results. In r²SCAN+rVV10 the least direct gap is only 0.12 eV, which is too small for us to rely on the response to a field.", "Piezoelectric stress coefficients, with x along a and y in the plane of a and b: e₁₅ = 0.02 and e₃₁ = 0.07 C/m². Strain coefficients, for a free crystal, as calculated but too unsure to count: d₁₅ = 1.2 and d₃₁ = 1.5 pC/N.", "Elastic constants, with the atoms free and no field: C₁₁ = 77.9, C₁₂ = 27.9, C₁₃ = 42.0, C₃₃ = 65.6, C₄₄ = 20.5 and C₆₆ = 10.3 GPa.", "The longitudinal e is largest in size along (x, y, z) = (0.82, 0.00, 0.58), at +0.05 C/m². Of that, −0.79 comes from the electrons with the atoms held, and +0.84 from the atoms' shifts.", "A plate's most nearly longitudinal thickness vibration has a coupling k² of under 0.1%, however the plate is cut. A shear thickness vibration's k² is up to 0.1%, with the normal along (x, y, z) = (0.48, 0.48, 0.74). Its motion is along (x, y, z) = (0.71, −0.71, 0.00), with an e of 0.05 C/m² in size and a stiffness at zero field of 22.6 GPa. The static permittivity along that normal is 14.4.", "In a film that its substrate holds in the plane, the transverse coefficient e₃₁,f, which is the charge on its faces for a stretch in the plane, is up to 0.07 C/m² in size, with the film's normal along c. With that normal, e₃₁,f is −0.07 C/m² for a stretch along (x, y, z) = (0.00, 1.00, 0.00), against +0.07 for one across that. Of the −0.07, +0.56 comes from the electrons with the atoms held, and −0.63 from the atoms' shifts. The harvesting figure e₃₁,f²/ε is under 0.1 GPa.", "In size, the largest longitudinal d is 1.0 pC/N, along (x, y, z) = (0.82, 0.00, 0.58). The largest voltage coefficient g of a plate with electrodes on its faces, which is d over the free crystal's permittivity, both along its normal, is 7.8 mV m/N, along (x, y, z) = (0.80, 0.00, 0.59). The largest shear coefficient of any cut is 2.9 pC/N in size, with the field along c, and the shear in the plane normal to the field. The crystal isn't polar, so an equal pressure on all sides gives no polarisation.", "No total e here reaches 0.1 C/m², and two programs' values can differ by 0.02 C/m², so e and the figures that follow from it are rough."]}, "run_times": {"this_property": ["r²SCAN+rVV10 finite-difference Γ-point phonons with their ground state (6 atoms, 243 k-points): 61 s on 16 vCPUs (AMD EPYC).", "r²SCAN DFPT permittivity and Born charges with their ground state (6 atoms, 243 k-points, 3,087-point k-mesh for the density and further k-points of its own for the field's response): 55 s on 16 vCPUs (AMD EPYC).", "r²SCAN+rVV10 single point with Berry-phase polarisation, 5 runs (6 atoms, 10×10×10 k-mesh): 40 to 74 s each on 16 vCPUs (AMD EPYC), summing to 5.0 min.", "Together these used 1.9 vCPU-hours."]}}